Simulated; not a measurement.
{"formula": "FeRh2S4", "space_group": "Fd-3m", "property": "thermal expansion", "method": {"name": "harmonic phonons by finite displacements in r²SCAN", "program": "The DFT code for the forces and phonopy 4.13 for the interpolation, with our own scripts for the force constants and sums"}, "notes": ["Its magnetic state has less symmetry than its space group, as has any distortion that comes with it, which can split modes, and where it makes two kinds of one named point, the softer is listed.", "The remaining notes are on the crystal's structure and ground state.", "r²SCAN's large moments can open a gap in a chalcogenide or pnictide of Fe, Co or Ni that is really a metal, as FeSe is, though a real gap may also be over twice as wide.", "r²SCAN can choose the wrong magnetic order, or give one to a crystal that really has none."], "caution": "Some of these results are doubtful; see the notes after them.", "structure": {"origin_choice": 2, "cell": {"a": 9.891}, "sites": [["Fe", "8a", 0.125, 0.125, 0.125], ["Rh", "16d", 0.5, 0.5, 0.5], ["S", "32e", 0.2602, 0.2602, 0.2602]], "relaxed_in": "r²SCAN", "starting_structure": "a calculated one from the Materials Project"}, "values": {"mean_linear_expansion_at_300_K_1e-6_per_K": null}, "ground_state": {"method": "r²SCAN", "program": "dft", "energy_above_hull_meV_per_atom": 0, "magnetic_order": "antiferromagnetic", "kind_of_order_is_decided_in_this_method": false}, "notes_on_the_results": {"notes": ["No expansion was calculated, since the quasi-harmonic approximation needs every phonon to be real.", "Harmonic force constants are symmetric, but those from this crystal's frozen waves depart from that by up to 1.4 eV/Å², where under 0.01 is usual. So the waves' forces are unsound, perhaps because the electrons didn't keep one state as the atoms moved, and they don't show whether the crystal would distort. None of the spectrum's numbers counts as a value.", "With so small a gap the electrons are smeared by 0.15 eV, as a metal's are, which can put some of them across it.", "There are imaginary modes at 1 of the 4 wavevectors that were calculated. The lowest calculated mode is 198i cm⁻¹ at X. It has 77% of its kinetic energy on S, 12% on Rh and 11% on Fe, and moves the atoms mostly across the wavevector. S moves furthest.", "In a magnet with a gap, an imaginary mode of over half the spectrum's highest frequency may mean that the electrons' calculated state is itself unstable, or nearly so, to another order of charges or orbitals. Its size may then be far off, and it needn't show that the real crystal distorts.", "The remaining notes are on the crystal's structure and ground state.", "Learned potentials relaxed some other structures of this formula and put them higher, and DFT didn't calculate them, so one may still be lower.", "The magnetic order is undecided, since the states that were compared may fill their orbitals differently.", "A distortion to a lower symmetry strains the crystal by up to 0.4% and shifts atoms by up to 0.01 Å, which is averaged out in the structure that is given."], "on_the_method": {"known_error": "This calculation's forces are unsound, so the errors that the method had in our tests don't apply to it."}}, "run_times": {"this_property": ["r²SCAN single point (14 atoms, 6×6×6 k-mesh, spin-polarised): 60 s on 4 vCPUs (AMD EPYC).", "r²SCAN single point, 34 runs (spin-polarised): from 47 s (14 atoms, 6×6×6 k-mesh) to 3.0 min (28 atoms, 108 k-points) on 16 vCPUs, summing to 73 min.", "phonopy, phonon spectrum and thermal properties from given force constants (14 atoms): 3 s on 4 vCPUs (AMD EPYC).", "phonopy, phonon density of states from given force constants (14 atoms): 2 s on 4 vCPUs (AMD EPYC).", "Together these used 19 vCPU-hours."]}}